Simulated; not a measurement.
{"property": "formation energy and charge levels of a defect in a 2D semiconductor or insulator", "host": "monolayer WSe₂ (2H) under 2% biaxial tension", "formula": "WSe2", "defect": "Sn on a site of W", "symbol": "Sn_W", "series": ["Atoms on a site of W, in monolayer WSe₂ under 2% biaxial tension, with what is put in changing", "Sn_W in monolayer WSe₂, with the biaxial strain changing"], "method": "Plane-wave PAW DFT in our DFT code, on a free-standing monolayer that repeats only in its plane, with no symmetry and no vibrations. r²SCAN+rVV10 made 60 rough relaxations in a cell of 48 sites at one k-point, from different sites, remade bonds, random moves and net spins, and from the lowest neutral shapes among 120 relaxations in a learned potential. The search had no starts from the learned potential PET-MAD. In 3,051 other cases its starts gave a neutral form over 0.1 eV (4% of a typical gap) below the other first starts' in 1.0%, and such a form of another defect in 2.4%. That test covered only neutral states. r²SCAN+rVV10 relaxed the lowest few at each charge in the main cell of 108 sites at Γ, and HSE06, which has no dispersion here, relaxed the lowest few of those, and each charge's shape at the next. r²SCAN+rVV10 also tried HSE06's lowest. rev-vdW-DF2 relaxed only r²SCAN+rVV10's lowest, or failing that HSE06's. Each of these three functionals has its own lattice, which is strained and held. Forces were brought under 0.025 eV/Å. The charges from −2 to +2 were tried. The screened hybrid is a single point on HSE06's structure. It is r²SCAN with a share of exact exchange that follows the sheet's calculated screening, from 6% at short range to 100% at long range. Spin–orbit coupling is only in the values that name it, which are single points with any moment along the normal. Each listed charge's lowest state in the main cell was tested by our DFT code's search for lower electronic states. A charged cell is corrected to a lone defect by our own form of the dielectric-slab correction (after Komsa and others, Phys. Rev. X 4, 031044), with r²SCAN+rVV10's static polarisabilities and the far atoms' potentials.", "lab_check_and_known_error": "This kind missed its lab check for levels, sites and ionisation energies, and passed it for the type of doping. The levels were measured by tunnelling in Mo and W dichalcogenides on substrates, while these sheets are free, and are themselves uncertain by 0.1 to 0.35 eV. With spin–orbit shifts added, HSE06's one-electron levels missed 21 measured depths by 0.30 eV on average (14% of the gap, against a mark of 10%), mostly by being shallower, and ordered 87% of clearly different pairs rightly. Its charge transition levels missed 12 by 0.29 eV (15%), the screened hybrid's by 0.27 (14%), and both ordered only 55% rightly. HSE06 had the measured type of doping in 24 of 26 cases, and the site, shape or spin in 10 of 14, some of them measured on thicker crystals, and two hosts' ionisation energies missed by 3% on average. Before doubtful measurements were set aside those were 25 of 29, 10 of 15 and, for three hosts, 6%. No formation energy was checked against a measurement. In r²SCAN+rVV10, and mostly in Mo and W dichalcogenides, a cell about twice as large moved formation energies and levels by 0.02 eV on average (under 1% of the mean energy or gap), though a shallow carrier's can move by 0.2. In that functional VASP repeated 49 formation energies to 0.02 eV on average (0.7% of their mean size), and 99 levels to under 0.01 eV (0.3% of the gap). In 59 cases from across this kind, a search with three times the starts found an HSE06 state that was over 0.1 eV lower (4% of a typical gap) at 10 of 195 charges, by up to 0.85 eV, though at none in a Mo or W dichalcogenide.", "definitions": "A defect counts as named while its guests stay near their sites and no other atom leaves its own by most of a bond. Other defects of the same atoms, such as swaps, weren't searched in full. Charge transition levels are thermodynamic, between the lowest shapes and spins found at each charge, and include the weakly screened energy of charging a sheet in vacuum. Of the band gaps, only the screened hybrid's and G₀W₀'s have that energy too, so a level just beyond another method's edge (a negative depth) can be inside a free sheet's gap. The screened hybrid's depths can be a few tenths of an eV too large, as its gap is mostly wider than G₀W₀'s and lacks spin–orbit coupling. A substrate or a dielectric would narrow the gap, and make donors and acceptors shallower. A carrier spreads over the cell if its mean weight on the outer half of the atoms is over 60% of that on all. A charge that is only such a carrier isn't counted, and a method that doesn't hold a charge has no value for its levels. A defect that is positive at mid-gap acts as a donor, and one that is negative as an acceptor, while a neutral one may still be a deep trap. There two charges are given where a level lies within 0.1 eV, and a neutral defect's spread carrier counts as given up. The screening length is 2π times the in-plane polarisability. One-electron levels are Kohn–Sham eigenvalues above that method's valence band, aligned by the far atoms with no charge correction. They're among the ten bands on either side of the last filled one, less those that spread over the cell. Without spin or spin–orbit coupling each holds two electrons. HSE06's solid reservoirs have r²SCAN+rVV10's cells, which are scaled to its own minimum unless they hold layers, chains or molecules. In a limit that is rich in one of the host's elements, the monolayer sets the other's, and no further compound is considered. A method in which the monolayer is unstable against its elements has no such limits. Heights count from the bent sheet, and nearest atoms are in Å from the defect's middle, with z along the normal. Moments are Hirshfeld's. A small v is a vacancy.", "notes": ["Sn_W(+1) has another spin within 0.05 eV in HSE06, so its spin is undecided.", "Sn_W(+1) ended with other moments in r²SCAN+rVV10 with spin–orbit coupling than it started with.", "Sn_W(0) has another spin within 0.05 eV in HSE06, so its spin is undecided.", "Sn_W(0) ended with other moments in r²SCAN+rVV10 with spin–orbit coupling than it started with.", "In r²SCAN+rVV10 the level to the charge +2 lies well inside the valence band, and isn't listed."], "host_values": {"lattice_constants_Å": {"HSE06": [3.353], "r²SCAN+rVV10": [3.365], "rev-vdW-DF2": [3.37]}, "bonds_in_HSE06_Å": {"W–Se": [2.54]}, "band_gap_eV": {"HSE06": 1.79, "screened hybrid": 2.29, "r²SCAN+rVV10": 1.46, "rev-vdW-DF2": 1.37, "r²SCAN+rVV10 with spin–orbit coupling": 1.17}, "valence_band_from_the_vacuum_eV": {"HSE06": -5.56, "screened hybrid": -5.84, "r²SCAN+rVV10": -5.44, "rev-vdW-DF2": -5.41, "r²SCAN+rVV10 with spin–orbit coupling": -5.17}, "static_screening_length_in_r²SCAN+rVV10_Å": 45.5, "formation_energy_eV_per_formula_unit": {"HSE06": -1.91, "r²SCAN+rVV10": -1.59, "rev-vdW-DF2": -1.45}}, "formation_energy_when_neutral_eV": {"from α-Sn and bcc W": {"HSE06": 3.83, "r²SCAN+rVV10": 3.46, "rev-vdW-DF2": 3.45}, "on the two limits": "They are lower bounds, since a guest's own compounds with the host's elements may form first, which can raise them by several eV.", "W-rich, with Sn from α-Sn": {"HSE06": 3.83, "r²SCAN+rVV10": 3.46, "rev-vdW-DF2": 3.45}, "Se-rich, with Sn from α-Sn": {"HSE06": 1.92, "r²SCAN+rVV10": 1.88, "rev-vdW-DF2": 2.0}}, "charge_with_the_Fermi_level_at_mid_gap": {"HSE06": "0", "screened hybrid": "0", "r²SCAN+rVV10": "0", "rev-vdW-DF2": "0"}, "charges_stable_within_the_gap": {"HSE06": [1, 0, -1], "screened hybrid": [1, 0, -1, -2]}, "charge_transition_levels": [{"transition": "(+1/0)", "from_the_vacuum_eV": {"HSE06": -5.3, "screened hybrid": -5.32, "r²SCAN+rVV10": -5.33, "rev-vdW-DF2": -5.46, "r²SCAN+rVV10 with spin–orbit coupling": -5.31}, "above_the_valence_band_eV": {"HSE06": 0.26, "screened hybrid": 0.53, "r²SCAN+rVV10": 0.1, "rev-vdW-DF2": -0.05, "r²SCAN+rVV10 with spin–orbit coupling": -0.14}, "below_the_conduction_band_eV": {"HSE06": 1.53, "screened hybrid": 1.76, "r²SCAN+rVV10": 1.35, "rev-vdW-DF2": 1.42, "r²SCAN+rVV10 with spin–orbit coupling": 1.31}}, {"transition": "(0/-1)", "from_the_vacuum_eV": {"HSE06": -4.54, "screened hybrid": -4.55, "r²SCAN+rVV10": -4.57, "rev-vdW-DF2": -4.61, "r²SCAN+rVV10 with spin–orbit coupling": -4.53}, "above_the_valence_band_eV": {"HSE06": 1.03, "screened hybrid": 1.29, "r²SCAN+rVV10": 0.86, "rev-vdW-DF2": 0.79, "r²SCAN+rVV10 with spin–orbit coupling": 0.64}, "below_the_conduction_band_eV": {"HSE06": 0.77, "screened hybrid": 1.0, "r²SCAN+rVV10": 0.59, "rev-vdW-DF2": 0.58, "r²SCAN+rVV10 with spin–orbit coupling": 0.53}}, {"transition": "(-1/-2)", "from_the_vacuum_eV": {"HSE06": -3.71, "screened hybrid": -3.73, "r²SCAN+rVV10": -3.75, "rev-vdW-DF2": -3.8, "r²SCAN+rVV10 with spin–orbit coupling": -3.71}, "above_the_valence_band_eV": {"HSE06": 1.85, "screened hybrid": 2.11, "r²SCAN+rVV10": 1.68, "rev-vdW-DF2": 1.61, "r²SCAN+rVV10 with spin–orbit coupling": 1.46}, "below_the_conduction_band_eV": {"HSE06": -0.06, "screened hybrid": 0.18, "r²SCAN+rVV10": -0.23, "rev-vdW-DF2": -0.24, "r²SCAN+rVV10 with spin–orbit coupling": -0.29}}], "agreement_of_the_methods": "HSE06, r²SCAN+rVV10 and rev-vdW-DF2 agree on the sign of the formation energy from the elements, and span 0.38 eV, or 10% of the largest. HSE06, screened hybrid, r²SCAN+rVV10 and rev-vdW-DF2 agree on its charge at mid-gap. From the vacuum, the 4 functionals' (+1/0) levels span 0.16 eV, or 9% of HSE06's gap. From the vacuum, the 4 functionals' (0/-1) levels span 0.07 eV, or 4% of HSE06's gap. From the vacuum, the 4 functionals' (-1/-2) levels span 0.09 eV, or 5% of HSE06's gap.", "states": [{"charge": 1, "method": "HSE06", "net_spin_μB": 3, "structure": "One Sn lies on a site of W, with 6 Se at 2.69 Å and 6 W at 3.52 Å.", "largest_moments_μB": ["W 0.38", "W 0.38", "W 0.38", "W 0.38", "W 0.38", "W 0.38", "Sn 0.11"], "Bader_charges_e": ["Sn +1.33"], "one_electron_levels_in_the_gap_eV": {"HSE06": ["1.42: up, empty, 78% on W, 21% on Se", "1.70: up, empty, 61% on Se, 25% on W, 14% on Sn", "0.80: down, empty, 65% on W, 26% on Se, 9% on Sn", "0.92 (×2): down, empty, 64% on W, 33% on Se"], "r²SCAN+rVV10 with spin–orbit coupling": ["0.22: empty", "0.28: empty", "0.37: empty", "1.01: empty"]}, "charge_correction_eV": 0.7, "nearest_atoms": ["Sn 0.00 0.00 0.00", "Se 0.00 2.13 1.64", "Se 0.00 2.13 -1.64", "Se 1.85 -1.07 1.64", "Se 1.85 -1.07 -1.64", "Se -1.85 -1.07 1.64", "Se -1.85 -1.07 -1.64", "W 3.52 -0.04 0.00", "W -3.52 -0.04 0.00", "W -1.79 -3.03 0.00", "W -1.73 3.07 0.00", "W 1.80 -3.03 0.00", "W 1.73 3.07 0.00"], "next_states_found": [{"higher_by_eV": {"HSE06": 0.02}, "net_spin_μB": 1, "structure": "One Sn lies on a site of W, with 6 Se at 2.69 Å and 6 W at 3.52 Å. Its moments are opposed (a broken-symmetry state), so this isn't a true gap between multiplets."}]}, {"charge": 0, "method": "HSE06", "net_spin_μB": 2, "structure": "One Sn lies on a site of W, with 6 Se at 2.66 (×4) and 2.73 (×2) Å and 6 W at 3.48 (×2), 3.51 (×2) and 3.56 (×2) Å.", "largest_moments_μB": ["W 0.40", "W 0.40", "W 0.39", "W 0.39", "Sn 0.07", "W 0.06", "W 0.06"], "Bader_charges_e": ["Sn +1.33"], "one_electron_levels_in_the_gap_eV": {"HSE06": ["0.13: up, filled, 69% on W, 30% on Se", "0.32: up, filled, 67% on W, 30% on Se", "1.54: up, empty, 77% on W, 23% on Se", "0.31: down, filled, 67% on W, 29% on Se", "0.95: down, empty, 65% on W, 28% on Se, 6% on Sn", "1.05: down, empty, 64% on W, 33% on Se"], "r²SCAN+rVV10 with spin–orbit coupling": ["0.12 (×2): filled", "0.39 (×2): empty"]}, "nearest_atoms": ["Sn 0.00 0.00 0.00", "Se -1.82 -1.05 -1.63", "Se 1.83 -1.05 -1.63", "Se -1.82 -1.05 1.63", "Se 1.82 -1.05 1.63", "Se 0.00 2.19 1.63", "Se 0.00 2.19 -1.63", "W -1.73 -3.02 0.00", "W 1.73 -3.02 0.00", "W -3.51 -0.04 0.00", "W 3.51 -0.03 0.00", "W -1.71 3.12 0.00", "W 1.72 3.12 0.00"], "next_states_found": [{"higher_by_eV": {"HSE06": 0.02}, "net_spin_μB": 0, "structure": "One Sn lies on a site of W, with 6 Se at 2.66 (×4) and 2.73 (×2) Å and 6 W at 3.47 (×2), 3.51 (×2) and 3.57 (×2) Å. Its moments are opposed (a broken-symmetry state), so this isn't a true gap between multiplets."}, {"higher_by_eV": {"HSE06": 0.28}, "net_spin_μB": 0, "structure": "One Sn lies on a site of W, with 6 Se at 2.64 (×2) and 2.71 (×4) Å and 6 W at 3.49 (×2), 3.52, 3.54 (×2) and 3.56 Å."}]}, {"charge": -1, "method": "HSE06", "net_spin_μB": 1, "structure": "One Sn lies on a site of W, with 6 Se at 2.65 (×2) and 2.70 (×4) Å and 6 W at 3.49 (×2), 3.52 (×3) and 3.54 Å.", "largest_moments_μB": ["W 0.42", "W 0.41", "W -0.11", "W -0.11", "W 0.09", "W 0.09", "W 0.07"], "Bader_charges_e": ["Sn +1.34"], "one_electron_levels_in_the_gap_eV": {"HSE06": ["0.16: up, filled, 68% on W, 28% on Se", "0.40: up, filled, 67% on W, 29% on Se", "0.43: up, filled, 67% on W, 31% on Se", "1.71: up, empty, 75% on W, 24% on Se", "0.42 (×2): down, filled, 66% on W, 30% on Se", "1.14: down, empty, 65% on W, 32% on Se"], "r²SCAN+rVV10 with spin–orbit coupling": ["0.11: filled", "0.16: filled", "0.24: filled", "0.30: filled", "0.54: empty"]}, "charge_correction_eV": 0.71, "nearest_atoms": ["Sn 0.00 0.00 0.00", "Se 1.81 -1.05 1.62", "Se 1.81 -1.05 -1.62", "Se -1.86 -1.09 1.63", "Se -1.86 -1.09 -1.63", "Se 0.01 2.15 -1.63", "Se 0.01 2.15 1.63", "W 3.49 0.01 0.00", "W 1.74 -3.03 0.00", "W 1.76 3.05 0.00", "W -1.76 -3.05 0.00", "W -3.54 -0.09 0.00", "W -1.69 3.10 0.00"]}, {"charge": -2, "method": "HSE06", "net_spin_μB": 0, "structure": "One Sn lies on a site of W, with 6 Se at 2.67 Å and 6 W at 3.51 Å.", "Bader_charges_e": ["Sn +1.36"], "one_electron_levels_in_the_gap_eV": {"HSE06": ["0.48: filled, 69% on W, 24% on Se, 6% on Sn", "0.60 (×2): filled, 65% on W, 33% on Se"], "r²SCAN+rVV10 with spin–orbit coupling": ["0.25 (×4): filled", "0.47 (×2): filled"]}, "charge_correction_eV": 2.86, "nearest_atoms": ["Sn 0.00 0.00 0.00", "Se -1.84 -1.06 -1.62", "Se -0.01 2.12 -1.62", "Se 1.84 -1.06 1.62", "Se -1.84 -1.06 1.62", "Se 1.84 -1.06 -1.62", "Se -0.01 2.13 1.62", "W 3.51 -0.01 0.00", "W 1.74 3.05 0.00", "W 1.77 -3.04 0.00", "W -1.77 -3.03 0.00", "W -1.75 3.05 0.00", "W -3.52 -0.02 0.00"]}], "run_times": ["r²SCAN+rVV10 single point in our DFT code (48 atoms): 22 s on 4 vCPUs (AMD EPYC).", "r²SCAN+rVV10 rough relaxations of the search, up to eight in turn, in our DFT code, 16 runs (48 atoms): 43 to 977 s each on 4 vCPUs (AMD EPYC 9755).", "relaxations with a learned potential, and not DFT (48 atoms): 7 s on one shared H100.", "r²SCAN+rVV10 single point in our DFT code, 6 runs (108 atoms): 34 to 212 s each on 16 vCPUs (AMD EPYC, AMD EPYC 9755).", "r²SCAN+rVV10 relaxation in our DFT code, 8 runs (108 atoms): 102 to 490 s each on 16 vCPUs (AMD EPYC 9755, Intel Xeon 6975P-C, Intel Xeon Platinum 8488C).", "HSE06 single point in our DFT code (108 atoms): 14 s on one H200.", "HSE06 relaxation in our DFT code, 8 runs (108 atoms): 12 to 24 s each on one H100.", "HSE06 search for a lower electronic state in our DFT code, 4 runs (108 atoms): 42 to 73 s each on one H100.", "r²SCAN+rVV10 search for a lower electronic state in our DFT code, 5 runs (108 atoms): 525 to 2,445 s each on 16 vCPUs (AMD EPYC 9755, Intel Xeon 6975P-C).", "screened hybrid single point in our DFT code (108 atoms): 32 s on one H200.", "screened hybrid single point with a search for a lower electronic state in our DFT code, 4 runs (108 atoms): 48 to 120 s each on one H100.", "rev-vdW-DF2 single point in our DFT code (108 atoms): 33 s on 16 vCPUs (AMD EPYC).", "rev-vdW-DF2 relaxation with a search for a lower electronic state in our DFT code, 4 runs (108 atoms): 103 to 413 s each on 16 vCPUs (AMD EPYC 9755).", "r²SCAN+rVV10 spin–orbit single point in our DFT code (108 atoms): 16 s on one H200.", "r²SCAN+rVV10 spin–orbit single point with a search for a lower electronic state in our DFT code, 4 runs (108 atoms): 20 to 108 s each on one H100."]}